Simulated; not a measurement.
{"series": "Capture at the levels of Hf_In–v_Zn in crystalline InGaZnO₄, with Ga and Zn ordered in rows", "what_changes": "the charge", "about": "These values are gathered from the members' own records, and the series may have further members that aren't given here. A pair of members is compared in the methods that have both. The methods disagree on it if two put it in opposite orders, each by more than any stated margin, and it's otherwise too close to tell if one is within that margin. Signs are counted likewise. A percentage is null where the mean size is within the margin. Agreement between methods doesn't show that they're right.", "quantities": [{"quantity": "the level above the valence band, in eV", "methods_and_checks": ["DFT, in supercells of 120 to 224 sites, with the screened hybrid HSE06, r²SCAN with 1/ε∞ of exact exchange (DD-r²SCAN), the middle-range hybrid HISS and plain r²SCAN. Each has its own band edges and its own curves, along the line between the two charges' minima. A small v is a vacancy. HSE06's levels passed their lab check, missing 55 measured ones, mostly in Si, Ge and GaN, by 0.13 eV on average (10% of the gap), while HISS's and r²SCAN's failed it. HSE06's differences within a host missed by 0.14 eV, nearly their own mean size, its only three in oxides were about 0.4 eV too shallow, and no gate oxide or silicon nitride was checked."], "members": [{"member": "(+2/+1)", "note": "It lies on site 1 of In's 2 kinds (6 O at a mean 2.19 Å in the crystal). Its own record has further notes. It's outside the gap in r²SCAN.", "HSE06": 0.34, "DD-r²SCAN": 0.99, "HISS": 0.87}, {"member": "(0/-1)", "note": "It lies on site 1 of In's 2 kinds (6 O at a mean 2.19 Å in the crystal). Its own record has further notes.", "HSE06": 0.88, "DD-r²SCAN": 1.56, "HISS": 1.45}]}, {"quantity": "the mean of the two charges' relaxation energies, in eV", "methods_and_checks": ["DFT, in supercells of 120 to 224 sites, with the screened hybrid HSE06, r²SCAN with 1/ε∞ of exact exchange (DD-r²SCAN), the middle-range hybrid HISS and plain r²SCAN. Each has its own band edges and its own curves, along the line between the two charges' minima. A small v is a vacancy. These missed their lab check: 20 in HSE06, mostly in GaN, were too large by 0.17 eV on average (53% of their mean), as an offset and not a factor, though changes within a host were good to 28%."], "members": [{"member": "(+2/+1)", "note": "It lies on site 1 of In's 2 kinds (6 O at a mean 2.19 Å in the crystal). Its own record has further notes. r²SCAN's rests on an extended curve.", "HSE06": 0.95, "DD-r²SCAN": 1.17, "HISS": 1.29}, {"member": "(0/-1)", "note": "It lies on site 1 of In's 2 kinds (6 O at a mean 2.19 Å in the crystal). Its own record has further notes.", "HSE06": 1.13, "DD-r²SCAN": 1.35, "HISS": 1.52}]}, {"quantity": "the classical barrier to capturing an electron, in eV, where the level is in the gap and the curves give one under 2.5", "methods_and_checks": ["DFT, in supercells of 120 to 224 sites, with the screened hybrid HSE06, r²SCAN with 1/ε∞ of exact exchange (DD-r²SCAN), the middle-range hybrid HISS and plain r²SCAN. Each has its own band edges and its own curves, along the line between the two charges' minima. A small v is a vacancy. These missed their lab check: half of 16 in HSE06 were 0.12 to 2.3 eV where the measured activation energy is under 0.09, so a high one doesn't show that the real capture is slow."], "members": [{"member": "(+2/+1)", "note": "It lies on site 1 of In's 2 kinds (6 O at a mean 2.19 Å in the crystal). Its own record has further notes."}, {"member": "(0/-1)", "note": "It lies on site 1 of In's 2 kinds (6 O at a mean 2.19 Å in the crystal). Its own record has further notes.", "HSE06": 0.09}]}, {"quantity": "the classical barrier to capturing a hole, in eV, where the level is in the gap and the curves give one under 2.5", "methods_and_checks": ["DFT, in supercells of 120 to 224 sites, with the screened hybrid HSE06, r²SCAN with 1/ε∞ of exact exchange (DD-r²SCAN), the middle-range hybrid HISS and plain r²SCAN. Each has its own band edges and its own curves, along the line between the two charges' minima. A small v is a vacancy. These missed their lab check: half of 16 in HSE06 were 0.12 to 2.3 eV where the measured activation energy is under 0.09, so a high one doesn't show that the real capture is slow."], "members": [{"member": "(+2/+1)", "note": "It lies on site 1 of In's 2 kinds (6 O at a mean 2.19 Å in the crystal). Its own record has further notes. HSE06's and DD-r²SCAN's rest on an extended curve.", "HSE06": 0.09, "DD-r²SCAN": 0.0, "HISS": 0.03}, {"member": "(0/-1)", "note": "It lies on site 1 of In's 2 kinds (6 O at a mean 2.19 Å in the crystal). Its own record has further notes. HSE06's and DD-r²SCAN's rest on an extended curve.", "HSE06": 0.02, "DD-r²SCAN": 0.02, "HISS": 0.0}], "agreement": {"margin": 0.03, "all methods": {"on_each_member's_sign": {"agree": 0, "disagree": 0}, "on_each_pair's_order": {"agree": 0, "disagree": 0}}, "DD-r²SCAN against HSE06": {"on_each_member's_sign": {"agree": 0, "disagree": 0}, "on_each_pair's_order": {"agree": 0, "disagree": 0}, "mean_difference": -0.045, "mean_absolute_difference_as_percent_of_the_mean_size": 81.8, "mean_absolute_difference_in_changes_between_members_as_percent_of_their_mean_size": 128.6}, "HISS against HSE06": {"on_each_member's_sign": {"agree": 0, "disagree": 0}, "on_each_pair's_order": {"agree": 0, "disagree": 0}, "mean_difference": -0.04, "mean_absolute_difference_as_percent_of_the_mean_size": 72.7, "mean_absolute_difference_in_changes_between_members_as_percent_of_their_mean_size": 57.1}}}]}